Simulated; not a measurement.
{"formula": "FeSi2", "space_group": "Fm-3m", "property": "phonon-limited electrical resistivity", "method": {"name": "An attempt at harmonic phonons and their coupling to the electrons by linear response in r²SCAN, without spin–orbit coupling", "program": "dft", "known_error": "In our tests, several metals that have been made had an imaginary phonon in PBEsol, and of the 48 that didn't, three had one in r²SCAN."}, "notes": ["The run wasn't on the structure given, but on the one to which it relaxes again in r²SCAN without moments.", "The remaining notes are on the crystal's structure and ground state.", "r²SCAN puts the magnetic metals Cr, Fe and Co too low in energy beside many of their compounds, so one that has been made can seem unstable, most of all where that element is among its competing phases.", "r²SCAN can give a metal moments that are too large, or that the real one lacks, and can choose the wrong order."], "caution": "The crystal's structure or ground state is in some doubt; see the notes after the results.", "values": {"resistivity_300K_microohm_cm": null}, "structure": {"cell": {"a": 5.37}, "sites": [["Fe", "4a", 0, 0, 0], ["Si", "8c", 0.25, 0.25, 0.25]], "relaxed_in": "r²SCAN", "starting_structure": "a calculated one from the Materials Cloud three-dimensional crystals database, as copied in the data set Massive Atomic Diversity"}, "ground_state": {"method": "r²SCAN", "program": "dft", "energy_above_hull_meV_per_atom": 205, "magnetic_order": "antiferromagnetic"}, "notes_on_the_results": {"notes": ["No value is given. The ground state has moments, which a run in PBEsol didn't keep, and this calculation is of the crystal without them.", "In r²SCAN it has an imaginary harmonic phonon, of 10.4i meV at q = (1, 0.5, 0) in the reciprocal axes of the cell that is given. The crystal may distort, or be held by its atoms' own motion, or the functional may be wrong. In that phonon, Si has 56% of the atoms' mean square displacement and Fe 44%. Of the mean square motion between Si and its nearest neighbours (Fe), 1% is along the bonds and the rest across them.", "The remaining notes are on the crystal's structure and ground state.", "The crystal lies 205 meV per atom above another structure of this formula, a measured one (COD 2106045) in space group Cmce.", "In its magnetic order, a distortion strains the crystal by up to 0.3%, which is averaged out in the structure that is given."]}, "run_times": {"this_property": ["r²SCAN single point (3 atoms, 6×6×6 k-mesh): 4 s on 4 vCPUs (AMD EPYC).", "r²SCAN relaxation, 2 runs (3 atoms): 6 s (1,024 k-points, 5 steps) and 9 s (18×18×18 k-mesh, 4 steps) on 4 vCPUs (AMD EPYC).", "r²SCAN DFPT electron–phonon coupling with its ground state, Boltzmann resistivity and Eliashberg equations, stopped early after an imaginary phonon (3 atoms, 12×12×12 k-mesh, 4×4×4 q-mesh): 34 s on 16 vCPUs (AMD EPYC).", "Together these used 10 vCPU-minutes."]}}